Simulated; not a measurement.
{"formula": "Zr5Co4Ru", "space_group": "P4/mmm", "property": "Bader charges", "method": {"name": "r²SCAN, with Bader's analysis of the density", "program": "our DFT code", "known_error": "In our tests on over 100 crystals, our DFT code's and VASP's mean charges of an element differed by 0.01 e in the median, and by about 0.3 e at most, in perchlorates, where our DFT code's match a calculation with all the electrons."}, "notes": ["Sites are numbered by element in the order of the structure's list, and are given only where an element's atoms differ by 0.05 e or more.", "A Bader charge is not an oxidation state: in a salt it's usually smaller, and in an alloy it also counts how the atoms share the space.", "Our own script averages the atoms' charges, and gives any maximum of the density on a bond between two like atoms of a non-metal or metalloid to those atoms.", "Electrons between the atoms, as in an electride, count as an atom's unless the density has a maximum there.", "The remaining notes are on the crystal's structure and ground state.", "r²SCAN puts the magnetic metals Cr, Fe and Co too low in energy beside many of their compounds, so one that has been made can seem unstable, most of all where that element is among its competing phases.", "r²SCAN can give a metal moments that are too large, or that the real one lacks, and can choose the wrong order."], "values": {"mean_charges_e": {"Zr": 1.39, "Co": -1.33, "Ru": -1.63}, "charges_of_unlike_sites_e": {"Zr1": 1.36, "Zr2": 1.36, "Zr3": 1.45}, "mean_basin_volumes_Å3": {"Zr": 14.2, "Co": 18.6, "Ru": 21.8}}, "structure": {"cell": {"a": 3.22, "c": 16.101}, "sites": [["Zr", "1a", 0, 0, 0], ["Zr", "2g", 0, 0, 0.199], ["Zr", "2g", 0, 0, 0.3977], ["Co", "2h", 0.5, 0.5, 0.0991], ["Co", "2h", 0.5, 0.5, 0.2987], ["Ru", "1d", 0.5, 0.5, 0.5]], "relaxed_in": "r²SCAN", "starting_structure": "a calculated one from the Alexandria database"}, "ground_state": {"method": "r²SCAN", "program": "our DFT code", "energy_above_hull_meV_per_atom": 4, "magnetic_order": "ferromagnetic"}, "run_times": {"this_property": ["Our DFT code, r²SCAN single point with Bader charges (10 atoms, 512 k-points, spin-polarised): 97 s on 4 vCPUs (Intel Xeon)."]}}